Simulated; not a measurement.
{"material": "amorphous Al₀.₈Er₀.₂O₁.₅ on 4H-SiC", "family": "amorphous insulators on GaN and silicon carbide", "design": {"channel": "4H-SiC", "host": "Al", "guest": "Er", "share": 0.2, "nitrogen": 0}, "what": "one cell of amorphous Al₀.₈Er₀.₂O₁.₅", "formula": "Al37Er9O69", "method": "Quenched from the melt with the learned potential PET-MAD, which also gave the vibrations, and relaxed with its cell in r²SCAN (our DFT code). The gap with vibrations is from one snapshot, so its difference from the gap at rest is noisy. A gap is at Γ. It passes over one filled level for every 20 anions, and up to as many empty ones that are spread over fewer than ten atoms. Our DFT code is version 0.2.0, and VASP is version 6.6.1, in our patched build r10. PET-MAD gives forces in two ways, as the gradient of its energy and by a quicker direct prediction, which needn't agree with it. This cell was quenched with the gradient, and the glasses in the method's own check against measurements with the direct forces. The optical permittivity is from r²SCAN in VASP.", "check_against_measurements": {"summary": "Barriers for holes were compared with 18 photoemission values from three groups, mostly of simple oxides on GaN. A change of insulator within one group's values was 0.63 eV off, against 1.03 eV for predicting no change, but among the metal oxides alone it was hardly better than predicting no change. Barriers for electrons failed the same check (1.6 eV off, no better than no change), and oxynitrides, the interface's own dipole and the other properties are unchecked.", "properties": {"barrier for holes": {"bar": "missed, with an error in a change of 0.63 eV, where 0.5 was allowed and predicting no change gives 1.03", "least_change_taken_as_resolved": "0.65 eV"}}, "failed": {"barrier for electrons": "an error in a change of 1.63 eV, against a bar of 0.50 and 1.60 for predicting no change"}}, "known_limit": "Against 12 measured cases on GaN and SiC, ten of this method's conduction edges were within about 0.8 eV, as often high as low. MgO's was about 3 eV too low, and that of an oxide of Al and Ti 1.5 eV too high. So a change in the barrier for electrons between insulators was no better than predicting none. Where our DFT code holds a lanthanide's 4f shell in the core, it uses pslibrary's PAW files with an added f projector. That projector was set by agreement with VASP, so a repeat in VASP isn't wholly independent.", "caveats": ["The learned potential treated Er as Y. DFT has Er with its 4f shell in the core, so the edges leave out any 4f levels.", "By our own rule, a cell is partly crystallised if its cations' strongest Bragg peak is over half a perfect crystal's. Glassy ones have 0.15 to 0.4 of it, and some lie between.", "The hybrid's gaps of these glasses can miss those of real films by about 2 eV either way. Silica's is 9.9 eV against a measured 8.9 (Afanas'ev and Stesmans, 2000), and MgO's barriers on GaN are 2.3 eV for holes and 0.1 for electrons, against a measured 1.2 and 2.8 (Supardan and colleagues, 2019)."], "quench_ps": 14.1, "partly_crystallised": false, "density_g_cm3": 4.331, "optical_permittivity_zz": 2.874, "gap_ev": {"r2scan": 4.278, "hse06": 5.348, "dielectric_dependent_pbe0": 7.049, "dielectric_dependent_pbe0_with_vibrations": 6.793}, "cations": {"Al": {"anions_around": 4.568, "median_bond_angstrom": 1.801}, "Er": {"anions_around": 6.444, "median_bond_angstrom": 2.263}}, "largest_force_left_ev_angstrom": 0.042, "structure_from_learned_potential": {"lattice_angstrom": [[11.222, 0.0, 0.0], [0.0, 11.222, 0.0], [0.0, 0.0, 11.222]], "sites_fractional": [["O", 0.0706, 0.8505, 0.5182], ["Al", 0.1571, 0.3244, 0.7281], ["O", 0.6985, 0.1499, 0.5672], ["O", 0.6018, 0.4791, 0.637], ["Al", 0.8988, 0.2605, 0.8178], ["O", 0.4391, 0.8565, 0.6312], ["Er", 0.8861, 0.7428, 0.5867], ["Er", 0.707, 0.7581, 0.8999], ["Al", 0.5037, 0.5329, 0.8497], ["O", 0.4368, 0.5172, 0.4886], ["O", 0.1368, 0.1814, 0.3582], ["Al", 0.7159, 0.4906, 0.745], ["O", 0.6987, 0.9005, 0.7444], ["Al", 0.9586, 0.2971, 0.0798], ["O", 0.2146, 0.0441, 0.9559], ["Er", 0.5046, 0.1646, 0.1159], ["Al", 0.1971, 0.7671, 0.4959], ["Al", 0.544, 0.9226, 0.7339], ["O", 0.8091, 0.3635, 0.2213], ["Al", 0.4374, 0.4967, 0.1287], ["O", 0.34, 0.0444, 0.4695], ["O", 0.1684, 0.2431, 0.5958], ["O", 0.301, 0.485, 0.208], ["O", 0.0605, 0.2411, 0.8357], ["O", 0.6313, 0.1999, 0.3428], ["Al", 0.6003, 0.5683, 0.4967], ["O", 0.1692, 0.996, 0.7077], ["O", 0.9841, 0.1014, 0.5472], ["Al", 0.8349, 0.9077, 0.2926], ["O", 0.3292, 0.8114, 0.4197], ["O", 0.9257, 0.3176, 0.6401], ["Al", 0.9355, 0.3864, 0.3281], ["O", 0.1064, 0.6041, 0.0648], ["O", 0.0608, 0.3951, 0.4376], ["O", 0.8366, 0.1326, 0.7423], ["O", 0.9363, 0.9103, 0.1756], ["O", 0.4656, 0.6497, 0.1649], ["Al", 0.6717, 0.7967, 0.4228], ["Al", 0.1875, 0.2047, 0.9451], ["O", 0.038, 0.4063, 0.1943], ["O", 0.9301, 0.5528, 0.341], ["Al", 0.7548, 0.1163, 0.9958], ["Al", 0.7865, 0.188, 0.2688], ["O", 0.9339, 0.8999, 0.7032], ["Al", 0.2784, 0.1107, 0.3394], ["Al", 0.0577, 0.2387, 0.4838], ["Er", 0.9055, 0.579, 0.1322], ["O", 0.2783, 0.8137, 0.8585], ["O", 0.4173, 0.9832, 0.0953], ["O", 0.0616, 0.8608, 0.9391], ["O", 0.8695, 0.2195, 0.9712], ["Al", 0.8518, 0.1896, 0.5733], ["O", 0.7123, 0.5828, 0.176], ["O", 0.6907, 0.694, 0.5455], ["Al", 0.0746, 0.503, 0.9178], ["Al", 0.9499, 0.4698, 0.6539], ["O", 0.5811, 0.9377, 0.4511], ["O", 0.1761, 0.6443, 0.3967], ["O", 0.6171, 0.7811, 0.0571], ["O", 0.4917, 0.0667, 0.7214], ["Al", 0.1733, 0.9353, 0.8501], ["Al", 0.1588, 0.734, 0.9727], ["O", 0.7617, 0.3508, 0.7928], ["Al", 0.0441, 0.9727, 0.6125], ["Al", 0.1699, 0.5822, 0.6982], ["O", 0.0374, 0.5873, 0.5826], ["O", 0.1981, 0.4132, 0.972], ["O", 0.2429, 0.7098, 0.6368], ["O", 0.4737, 0.3838, 0.803], ["Er", 0.6074, 0.2255, 0.7442], ["O", 0.9477, 0.4407, 0.9891], ["Er", 0.4931, 0.3214, 0.3994], ["O", 0.1335, 0.6348, 0.8469], ["Al", 0.9278, 0.874, 0.0262], ["Al", 0.1704, 0.4646, 0.1263], ["O", 0.5403, 0.3944, 0.1874], ["Er", 0.368, 0.6344, 0.343], ["O", 0.9337, 0.1837, 0.202], ["O", 0.0615, 0.4543, 0.7627], ["O", 0.4418, 0.2895, 0.5882], ["Al", 0.6788, 0.4479, 0.245], ["O", 0.1999, 0.0321, 0.2196], ["Al", 0.4234, 0.4474, 0.6419], ["Al", 0.6193, 0.7077, 0.2], ["O", 0.3588, 0.2509, 0.0206], ["Al", 0.664, 0.0757, 0.4345], ["O", 0.6514, 0.5741, 0.8637], ["Al", 0.3693, 0.7533, 0.7339], ["O", 0.244, 0.8129, 0.0847], ["O", 0.5613, 0.6879, 0.3674], ["O", 0.7929, 0.0466, 0.3494], ["O", 0.2611, 0.4532, 0.6786], ["Al", 0.3531, 0.3611, 0.9125], ["O", 0.4237, 0.6058, 0.7408], ["O", 0.7036, 0.8238, 0.2651], ["Al", 0.4266, 0.913, 0.4847], ["O", 0.7055, 0.1315, 0.1402], ["O", 0.885, 0.2603, 0.419], ["O", 0.3911, 0.1983, 0.2844], ["O", 0.8316, 0.8388, 0.437], ["Er", 0.3234, 0.1351, 0.6486], ["O", 0.6488, 0.4556, 0.3963], ["O", 0.5065, 0.8095, 0.8387], ["Al", 0.2611, 0.9713, 0.0923], ["O", 0.84, 0.5697, 0.6963], ["O", 0.1059, 0.2182, 0.0785], ["Al", 0.0809, 0.1396, 0.2141], ["O", 0.4163, 0.5061, 0.9762], ["O", 0.6214, 0.1462, 0.9221], ["O", 0.8711, 0.7283, 0.0062], ["Al", 0.0612, 0.549, 0.4279], ["O", 0.2761, 0.2548, 0.813], ["Er", 0.4333, 0.8053, 0.019], ["Al", 0.8263, 0.9833, 0.7783], ["O", 0.8262, 0.9707, 0.941]]}, "structure_after_r2scan": {"lattice_angstrom": [[11.222, -0.115, -0.177], [-0.115, 11.007, 0.131], [-0.177, 0.131, 11.204]], "sites_fractional": [["O", 0.0734, 0.8525, 0.5213], ["Al", 0.1537, 0.3223, 0.7265], ["O", 0.6974, 0.1667, 0.551], ["O", 0.6027, 0.4851, 0.6412], ["Al", 0.8935, 0.2595, 0.8114], ["O", 0.4558, 0.8613, 0.6416], ["Er", 0.8886, 0.7502, 0.5951], ["Er", 0.7101, 0.7643, 0.9124], ["Al", 0.5073, 0.5326, 0.8576], ["O", 0.4359, 0.5258, 0.4864], ["O", 0.1127, 0.1563, 0.3514], ["Al", 0.7174, 0.4954, 0.7544], ["O", 0.7107, 0.8815, 0.7395], ["Al", 0.9607, 0.2814, 0.065], ["O", 0.224, 0.0391, 0.9596], ["Er", 0.4846, 0.1706, 0.1482], ["Al", 0.2008, 0.771, 0.4991], ["Al", 0.5639, 0.9475, 0.7557], ["O", 0.7951, 0.3601, 0.2235], ["Al", 0.431, 0.503, 0.1316], ["O", 0.3324, 0.0473, 0.476], ["O", 0.1652, 0.2467, 0.5918], ["O", 0.2981, 0.491, 0.2121], ["O", 0.0569, 0.239, 0.8353], ["O", 0.609, 0.2004, 0.3218], ["Al", 0.6015, 0.5715, 0.4953], ["O", 0.1764, 0.9991, 0.711], ["O", 0.9835, 0.1011, 0.5492], ["Al", 0.8451, 0.9199, 0.3035], ["O", 0.3353, 0.8163, 0.4278], ["O", 0.9164, 0.3267, 0.6476], ["Al", 0.9409, 0.3761, 0.3164], ["O", 0.1017, 0.5959, 0.0653], ["O", 0.0789, 0.3926, 0.417], ["O", 0.8406, 0.1291, 0.7298], ["O", 0.9543, 0.9432, 0.1855], ["O", 0.468, 0.6561, 0.1637], ["Al", 0.678, 0.8052, 0.4253], ["Al", 0.1855, 0.1999, 0.9497], ["O", 0.0316, 0.3918, 0.1804], ["O", 0.9364, 0.5466, 0.3224], ["Al", 0.7431, 0.0995, 0.9754], ["Al", 0.7649, 0.1916, 0.2344], ["O", 0.946, 0.899, 0.7136], ["Al", 0.26, 0.1039, 0.3421], ["Al", 0.0575, 0.2356, 0.4732], ["Er", 0.8981, 0.5613, 0.1246], ["O", 0.2876, 0.8149, 0.8649], ["O", 0.4189, 0.9858, 0.1139], ["O", 0.0692, 0.857, 0.9494], ["O", 0.8595, 0.2071, 0.9604], ["Al", 0.8555, 0.1937, 0.571], ["O", 0.709, 0.5805, 0.1742], ["O", 0.7069, 0.6892, 0.5362], ["Al", 0.0754, 0.4975, 0.9183], ["Al", 0.9472, 0.4791, 0.659], ["O", 0.5808, 0.943, 0.4445], ["O", 0.1793, 0.649, 0.3988], ["O", 0.6237, 0.797, 0.067], ["O", 0.4899, 0.0756, 0.6937], ["Al", 0.1795, 0.9324, 0.8532], ["Al", 0.1656, 0.7275, 0.9805], ["O", 0.7513, 0.3464, 0.7951], ["Al", 0.0485, 0.974, 0.616], ["Al", 0.1774, 0.5841, 0.7042], ["O", 0.0293, 0.5885, 0.5732], ["O", 0.1935, 0.4008, 0.9799], ["O", 0.247, 0.7162, 0.6435], ["O", 0.4774, 0.3813, 0.8087], ["Er", 0.6044, 0.2331, 0.7144], ["O", 0.9426, 0.4309, 0.9749], ["Er", 0.4802, 0.3287, 0.4012], ["O", 0.1428, 0.6327, 0.8526], ["Al", 0.9396, 0.8769, 0.0365], ["Al", 0.1674, 0.4578, 0.1309], ["O", 0.5287, 0.3955, 0.1937], ["Er", 0.3671, 0.6477, 0.3402], ["O", 0.9171, 0.1845, 0.1928], ["O", 0.0682, 0.4578, 0.7599], ["O", 0.4427, 0.2977, 0.5887], ["Al", 0.6709, 0.4473, 0.2506], ["O", 0.1951, 0.0151, 0.223], ["Al", 0.4249, 0.4576, 0.6439], ["Al", 0.6267, 0.7108, 0.204], ["O", 0.357, 0.2452, 0.0256], ["Al", 0.6597, 0.0846, 0.4231], ["O", 0.656, 0.5766, 0.8736], ["Al", 0.381, 0.7619, 0.7413], ["O", 0.2551, 0.8015, 0.0932], ["O", 0.5635, 0.6963, 0.3649], ["O", 0.7781, 0.0582, 0.3287], ["O", 0.2651, 0.4551, 0.6801], ["Al", 0.3552, 0.3562, 0.9134], ["O", 0.431, 0.6099, 0.7451], ["O", 0.7299, 0.8149, 0.2719], ["Al", 0.4315, 0.922, 0.4979], ["O", 0.6771, 0.141, 0.1066], ["O", 0.8959, 0.2667, 0.4264], ["O", 0.3667, 0.2084, 0.2948], ["O", 0.8325, 0.8701, 0.4561], ["Er", 0.3186, 0.1397, 0.6486], ["O", 0.6419, 0.4534, 0.4008], ["O", 0.516, 0.8224, 0.8522], ["Al", 0.2632, 0.9639, 0.1003], ["O", 0.845, 0.578, 0.7129], ["O", 0.0924, 0.1867, 0.0743], ["Al", 0.0512, 0.0978, 0.2078], ["O", 0.4131, 0.5037, 0.9775], ["O", 0.6399, 0.0755, 0.8579], ["O", 0.8735, 0.7319, 0.03], ["Al", 0.0626, 0.5482, 0.4217], ["O", 0.273, 0.2523, 0.815], ["Er", 0.4412, 0.8159, 0.0259], ["Al", 0.8306, 0.979, 0.7772], ["O", 0.8339, 0.9607, 0.9429]]}, "run_times": ["r²SCAN and HSE06 on the channel's crystal in our DFT code (8 atoms): 8 s on 16 vCPUs (Intel Xeon).", "melt and quench of the insulator on the channel with PET-MAD, 10 runs (290 atoms): 1,156 to 3,574 s each on 16 vCPUs (AMD EPYC, Intel Xeon).", "r²SCAN relaxation of the stack in our DFT code, 10 runs (386 atoms): 184 to 381 s each on 16 vCPUs (AMD EPYC, Intel Xeon).", "melt, quench and vibrations of the glass with PET-MAD, on its energy's gradient, 6 runs (115 atoms): 2,101 to 4,535 s each on 4 vCPUs (AMD EPYC, Intel Xeon).", "r²SCAN relaxation of the glass in our DFT code, 6 runs (115 atoms): 203 to 601 s each on 16 vCPUs (AMD EPYC, Intel Xeon).", "levels of the glass in our DFT code, once with HSE06 and twice with dielectric-dependent PBE0, 6 runs (115 atoms): 159 to 315 s each on 16 vCPUs (AMD EPYC, Intel Xeon)."]}